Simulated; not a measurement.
{"formula": "Ni2PtBi6", "space_group": "P-31m", "property": "optical response and colour of a metal", "method": {"name": "r²SCAN+rVV10", "program": "dft", "known_error": "In our tests on 21 metals, its reflectance near 633 nm missed the measured one by 4 percentage points in the median, but by 19 to 28 in copper, TiN and AuAl₂, and in an earlier test by 38 in VN."}, "notes": ["The spectrum is that of independent particles, without local fields or spin–orbit coupling. The free electrons' damping isn't calculated, but taken as 0.1 eV. The transitions between bands are smeared by 0.1 eV, and their lifetimes, which would smooth peaks and dips, are left out.", "A reflectance is a flat surface's at normal incidence, and the colour is that of its mirror reflection in daylight. They and ε are means over polarisations. The film is free-standing and has that mean ε, and the sunlight is AM1.5G. The sphere is far smaller than the wavelength, and a value for a range is a mean over photon energy.", "The lowest plasmon is taken as the first energy at which ε₁ rises through zero with an ε₂ under 2, or under 5 if that zero is sharp. The strongest peak of energy loss can lie far higher. Over 8 eV ε₁ often grazes zero, so the plasmon can be many eV wide, and another zero could have counted. Its energy hasn't been tested against measurement."], "structure": {"cell": {"a": 6.879, "c": 5.401}, "sites": [["Ni", "2c", "1/3", "2/3", 0], ["Pt", "1b", 0, 0, 0.5], ["Bi", "6k", 0.357, 0, 0.2583]], "relaxed_in": "r²SCAN+rVV10", "starting_structure": "a calculated one from the Alexandria database"}, "values": {"unscreened_plasma_energy_of_free_electrons_eV": 4.0, "least_unscreened_plasma_energy_over_polarisations_eV": 3.67, "polarisation_of_plasmon_and_onset": "along c", "lowest_plasmon_eV": 13.52, "interband_onset_eV": null, "reflectance_percent": {"450 nm": 69, "550 nm": 72, "633 nm": 70, "650 nm": 70}, "permittivity_at_633_nm": {"ε1": -15, "ε2": 35}, "interband_ε2": {"0.5 eV": 101, "0.75 eV": 60, "1 eV": 51, "1.25 eV": 50, "1.5 eV": 48, "2 eV": 34, "3 eV": 12, "5 eV": 6.0}, "plasmonic_quality_−ε1/ε2_at_633_nm": 0.43, "colour_CIELAB": {"L*": 88, "a*": -2, "b*": 1, "C*": 2}, "sunlight_absorbed_by_an_opaque_piece_percent": 30, "daylight_through_a_10_nm_film_percent": 13, "width_of_hyperbolic_range_eV": 0.0, "absorption_of_a_small_sphere_in_water_um2_per_um3": {"400 to 700 nm": 11, "700 to 1350 nm": 2.9}, "mean_interband_ε2_from_800_to_2500_nm": 57}, "ground_state": {"method": "r²SCAN+rVV10", "program": "dft", "energy_above_hull_meV_per_atom": 25, "magnetic_order": "none"}, "notes_on_the_results": {"notes": ["The free electrons' plasma energy is 4.00 eV (3.7 across c and 4.6 along c). The plasmon is given for light polarised along c, where the crystal conducts best. That polarisation's ε₁ first rises through zero at 1.18 eV, but with an ε₂ of 43 that is too damped to count as a plasmon. The lowest zero that is sharp, or has little loss, is the plasmon at 13.52 eV.", "For light polarised along c, the ε₂ of the transitions between bands is already over 1 at 0.3 eV, the lowest energy that is looked at, so no onset is given. A clear window, in which it stays under 1 just above the plasmon, is looked for only where the plasmon lies under 5 eV.", "The absorption of a small sphere of it in water has no strong, clear peak between 0.5 and 5 eV, but rises to 88 μm² per μm³ by 5 eV. The sphere's plasmon needs ε₁ near −3.5 and a small ε₂.", "From 0.89 eV to 1.18 eV, ε₁ is negative for one polarisation and positive for another. But to count as hyperbolic it has to be larger in size than ε₂ in both, and no such range is 0.05 eV wide. Within that stretch it comes nearest at 1.12 eV, where ε is 2.4 + 53i across c and −1.9 + 43i along c."]}, "run_times": {"this_property": ["r²SCAN+rVV10 single point with independent-particle optics (9 atoms, 324 k-points, 151 bands, k·p interpolation between the k-points): 2.5 min on 4 vCPUs (AMD EPYC)."]}}